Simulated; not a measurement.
{"formula": "RuPSe", "space_group": "P2_1/c", "property": "surface energy and band edges", "of": {"face": "(1 0 0)", "termination": "Se, with Ru at 0.38 Å beneath it as cut"}, "method": {"name": "r²SCAN on a slab, with HSE06 for the band edges that are marked so", "program": "dft", "known_error": "In our tests on ten faces, ionisation energies were on average 0.4 eV off in HSE06 and 0.8 in r²SCAN, and up to 1.1 and 1.7 too low (MgO), and seven faces' affinities 0.3 and 0.4 eV off on average, and up to 0.9 and 1.2; the surface energy is untested."}, "notes": ["The band edges given are the crystal's own.", "The surface stress is rough: in our test on one face of a metal, it went from 0.8 to 1.9 N/m with the mesh and the thickness.", "The cut breaks 11.2 Ru–Se (2.44 Å) and 5.6 Ru–Ru (2.99 Å) bonds per nm², for the two new faces together.", "The slab is bare and stoichiometric. A learned potential (PET-OMat) chose its cut and starting positions, from which r²SCAN relaxed it, with its middle held. A reconstruction may have been missed."], "caution": "Some of these results are doubtful; see the notes after them.", "structure": {"cell": {"a": 5.937, "b": 5.948, "c": 6.016, "beta": 112.01}, "sites": [["Ru", "4e", 0.2355, 0.0098, 0.2102], ["P", "4e", 0.3553, 0.1282, 0.6203], ["Se", "4e", 0.1657, 0.6234, 0.308]], "relaxed_in": "r²SCAN", "starting_structure": "a calculated one from the Materials Project", "slab": {"atoms": 36, "thickness_A": 16.5, "surface_cell": {"a": 5.95, "b": 6.02, "gamma": 90.0}}}, "values": {"surface_energy_J_per_m2": 0.54, "ionisation_energy_eV": 5.06, "electron_affinity_eV": 4.73, "ionisation_energy_hse06_eV": 5.53, "electron_affinity_hse06_eV": 4.72, "work_function_eV": 4.83, "gap_at_face_eV": 0.0, "tensile_surface_stress_averaged_over_directions_N_per_m": 1.3, "outer_atoms_move_out_from_slab_middle_A": {"Se": 0.04}}, "ground_state": {"method": "r²SCAN", "program": "dft", "energy_above_hull_meV_per_atom": 157, "magnetic_order": "none"}, "notes_on_the_results": {"notes": ["The surface energy isn't converged with thickness: a thinner slab gives 0.72 J/m².", "The face has states of its own at the Fermi level. Moments or a larger reconstruction could open a gap and lower the energy.", "The band edges in HSE06 rest on its gap for the crystal, of 0.82 eV. In our tests on eight semiconductors of Ru or Ir, HSE06's gaps were 0.3 eV wider than measured on average, and r²SCAN's were the nearer in six.", "HSE06 was run on a mesh that is coarse for a slab with no gap, so its band edges are less sure.", "The surface stress isn't converged with thickness: a thinner slab gives 1.1 N/m.", "The remaining notes are on the crystal's structure and ground state.", "The crystal lies 157 meV per atom above another structure of this formula, one from our own calculations in space group P2_1/c too but with its atoms arranged differently.", "In r²SCAN, a gap as narrow as this crystal's is often half the real one, or less."]}, "run_times": {"this_property": ["The learned potential PET-OMat, first guess at the structure, which DFT may not use (12 atoms): 9 s on 4 vCPUs (AMD EPYC).", "The learned potential PET-OMat, screening and relaxations of candidate slabs, 3 runs (at most 128 atoms): from 45 s (1 face) to 6.4 min (14 faces) on 16 vCPUs (AMD EPYC), summing to 8.0 min.", "r²SCAN relaxation in a fixed cell, 8 runs (cell with vacuum): from 19 s (24 atoms, 16 k-points, 6 steps) to 79 s (36 atoms, 49 k-points, 8 steps) on 16 vCPUs (AMD EPYC), summing to 4.7 min.", "r²SCAN single point, 8 runs: from 11 s (24 atoms, 16 k-points, cell with vacuum) to 63 s (36 atoms, 100 k-points, cell with vacuum) on 16 vCPUs (AMD EPYC), summing to 4.2 min.", "r²SCAN single point, 4 runs: from 16 s (12 atoms, 150 k-points) to 52 s (24 atoms, 25 k-points, cell with vacuum) on 4 vCPUs (AMD EPYC), summing to 2.0 min.", "HSE06 single point with band energies (12 atoms, 80 k-points, bands at 3 k-points): 24 s on 16 vCPUs (AMD EPYC).", "HSE06 single point, 4 runs: from 24 s (12 atoms, 80 k-points) to 89 s (24 atoms, 16 k-points, cell with vacuum) on 16 vCPUs (AMD EPYC), summing to 4.0 min.", "r²SCAN single point with band energies, 2 runs (12 atoms, bands at 1 k-point): 12 s (80 k-points) and 13 s (96 k-points) on 4 vCPUs (AMD EPYC).", "r²SCAN single point with band energies (36 atoms, 25 k-points, bands at 29 k-points, cell with vacuum): 57 s on 16 vCPUs (AMD EPYC).", "Together these used 6.1 vCPU-hours.", "These runs were for 3 cuts of its faces together."]}}